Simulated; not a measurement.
{"formula": "Y2Pt5Cu5", "space_group": "Pmmm", "property": "electric field gradients and quadrupole couplings", "method": {"name": "r²SCAN", "program": "dft", "known_error": "These runs use's own PAW data, which differ from the ground state's."}, "notes": ["The gradients are for atoms at rest. Vzz is the tensor's principal value of largest size. A coupling is the size of eQVzz/h, for the isotope's tabulated quadrupole moment Q (Stone, IAEA, INDC(NDS)-0833, 2021). A site's number counts its element's sites in the structure's order.", "Spin–orbit coupling is left out, which can move the gradients at and beside Pt. In our tests it moved some heavy elements' by next to nothing, and Bi's in Bi₂Se₃ by over half."], "structure": {"cell": {"a": 4.314, "b": 5.037, "c": 8.973}, "sites": [["Y", "1a", 0, 0, 0], ["Y", "1g", 0, 0.5, 0.5], ["Pt", "1d", 0.5, 0, 0.5], ["Pt", "2q", 0, 0, 0.3233], ["Pt", "2r", 0, 0.5, 0.1651], ["Cu", "1f", 0.5, 0.5, 0], ["Cu", "4v", 0.5, 0.2498, 0.2426]], "relaxed_in": "r²SCAN", "starting_structure": "a calculated one from the Alexandria database"}, "values": {"sites": {"Y1": {"Vzz_1e21_V_per_m2": 14.3, "asymmetry": 0.03}, "Y2": {"Vzz_1e21_V_per_m2": 13.0, "asymmetry": 0.12}, "Pt1": {"Vzz_1e21_V_per_m2": 23.3, "asymmetry": 0.44, "Vzz_axis": "along b"}, "Pt2": {"Vzz_1e21_V_per_m2": -13.9, "asymmetry": 0.42, "Vzz_axis": "along a"}, "Pt3": {"Vzz_1e21_V_per_m2": -10.2, "asymmetry": 0.34, "Vzz_axis": "along a"}, "Cu1": {"Vzz_1e21_V_per_m2": 4.97, "asymmetry": 0.38, "isotope": "63Cu", "quadrupole_coupling_size_MHz": 26.4, "highest_NQR_line_MHz": 13.5}, "Cu2": {"Vzz_1e21_V_per_m2": 4.62, "asymmetry": 0.52, "isotope": "63Cu", "quadrupole_coupling_size_MHz": 24.6, "highest_NQR_line_MHz": 12.8}}}, "ground_state": {"method": "r²SCAN", "program": "dft", "energy_above_hull_meV_per_atom": 23, "magnetic_order": "none"}, "notes_on_the_results": {"notes": ["By Löwdin's projections in the DFT code, Pt1's d orbitals hold 9.11 electrons, and dxy + dx²−y² − (dxz + dyz)/2 − dz² is −0.14, with z along the axis of Vzz; Pt2's d orbitals hold 9.13 electrons, and dxy + dx²−y² − (dxz + dyz)/2 − dz² is +0.10, with z along the axis of Vzz; Pt3's d orbitals hold 9.20 electrons, and dxy + dx²−y² − (dxz + dyz)/2 − dz² is +0.06, with z along the axis of Vzz. These counts move charge from anions to cations, so they compare only between sites with like neighbours, and to about 0.03 electron. A positive imbalance makes Vzz more positive, but uneven p orbitals, which aren't counted, often outweigh it.", "The gradient at Pt1, Pt2 and Pt3 is what is left of large parts that cancel.", "At Y1, Y2, Cu1 and Cu2, a coarser mesh of k-points may change the gradient by up to a quarter, or by 0.04 × 10²¹ V/m² where it is small.", "We haven't compared a gradient at Pt1, Pt2 and Pt3 with measurement, so the known error doesn't cover it."]}, "run_times": {"this_property": ["r²SCAN single point with electric field gradients (12 atoms, 900 k-points): 1.8 min on 4 vCPUs (Intel Xeon).", "r²SCAN single point with electric field gradients on a coarser k-mesh as a check (12 atoms, 448 k-points): 58 s on 4 vCPUs (Intel Xeon).", "r²SCAN single point (12 atoms, 448 k-points): 57 s on 4 vCPUs (AMD EPYC).", "Together these used 15 vCPU-minutes."]}}